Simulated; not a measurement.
{"material": "amorphous Sb₂₀Ge₁₈Se₆₂", "nominal_atomic_percent": {"Ge": 18.0, "Sb": 20.0, "Se": 62.0}, "how_its_cells_were_made": "A learned potential (a NEP) cooled 6 melts of about 100 atoms (starting temperature 1200 K) at 0.7 K/ps, under 0.3 GPa, and another, PET-MAD, annealed them. VASP, in r²SCAN+rVV10 without spin, then relaxed each glass's atoms and volume at 0 K. The melts were cooled under a load, which was chosen to bring six trial glasses near their measured densities. So fast a quench leaves more disorder than a real glass has, and the composition may really crystallise or unmix.", "cell": "Number 5 of 6. One cell's values scatter about the glass's.", "atoms_in_the_cell": {"Ge": 18, "Sb": 20, "Se": 62}, "structure": {"method": "A learned potential's quench, last relaxed in r²SCAN+rVV10 by our DFT code.", "cubic_cell_side_angstrom": 14.369, "positions_angstrom": {"Ge": [[10.41, 9.15, 5.93], [4.71, 14.32, 3.28], [13.95, 10.5, 5.59], [4.82, 1.5, 10.34], [5.86, 6.91, 2.87], [11.54, 5.56, 0.39], [1.89, 0.66, 12.06], [2.89, 8.43, 13.07], [9.02, 10.9, 13.81], [13.47, 14.27, 7.74], [13.41, 4.27, 3.11], [11.64, 13.69, 11.24], [7.17, 11.24, 8.21], [3.91, 1.62, 6.52], [11.9, 13.52, 0.28], [1.93, 11.13, 11.71], [10.04, 13.05, 6.47], [10.14, 10.69, 9.71]], "Sb": [[11.06, 0.68, 3.21], [0.66, 6.07, 0.58], [4.54, 10.08, 9.73], [14.07, 3.32, 11.38], [9.04, 8.28, 2.72], [3.25, 4.6, 12.65], [3.56, 4.92, 5.69], [6.1, 3.16, 1.97], [6.38, 4.32, 8.5], [13.57, 6.25, 8.62], [11.36, 3.56, 5.65], [11.37, 8.63, 12.64], [2.07, 12.89, 0.76], [8.28, 1.11, 12.44], [9.94, 4.8, 9.14], [13.35, 12.65, 2.69], [8.3, 5.07, 13.19], [1.89, 8.52, 7.02], [7.16, 12.08, 2.34], [6.55, 8.04, 6.04]], "Se": [[5.55, 3.03, 5.55], [11.19, 11.87, 12.9], [0.87, 9.0, 11.85], [0.98, 1.45, 10.05], [8.2, 9.93, 4.68], [7.52, 6.04, 4.3], [12.82, 7.37, 1.25], [2.4, 7.99, 0.98], [8.76, 9.07, 12.37], [8.57, 4.01, 7.08], [0.72, 6.25, 6.42], [6.36, 11.82, 10.36], [0.66, 12.94, 12.69], [11.14, 0.64, 7.17], [4.51, 5.24, 1.91], [9.62, 0.03, 10.38], [8.4, 9.27, 8.48], [4.42, 7.0, 12.04], [10.18, 10.39, 1.42], [1.17, 5.5, 11.3], [11.36, 5.97, 12.39], [4.5, 12.05, 2.55], [2.51, 11.71, 9.52], [5.12, 10.51, 7.14], [7.15, 1.78, 10.16], [9.88, 3.15, 12.41], [4.59, 8.28, 4.32], [11.16, 11.13, 7.33], [12.24, 9.7, 4.17], [0.66, 0.21, 2.09], [4.74, 6.29, 7.62], [11.86, 5.68, 4.17], [11.18, 6.5, 7.53], [3.84, 3.67, 10.28], [3.96, 1.69, 1.82], [14.04, 9.63, 7.8], [14.19, 12.86, 5.65], [12.77, 3.57, 0.86], [11.77, 8.86, 10.14], [6.89, 8.34, 1.26], [13.55, 2.47, 4.62], [7.05, 0.09, 3.45], [13.17, 3.71, 8.81], [9.38, 5.31, 1.29], [13.05, 12.63, 9.71], [10.01, 12.81, 4.13], [1.43, 2.31, 13.61], [9.79, 0.1, 1.01], [7.71, 6.0, 10.0], [7.12, 12.25, 14.0], [9.55, 2.55, 3.99], [0.6, 10.92, 1.57], [1.65, 9.68, 4.72], [4.21, 0.08, 12.14], [1.21, 5.15, 2.93], [6.36, 3.27, 13.7], [4.37, 0.23, 8.37], [3.32, 14.13, 5.17], [12.56, 0.75, 12.9], [7.79, 13.27, 7.19], [3.9, 10.62, 12.99], [2.2, 3.16, 7.0]]}}, "density": {"method": "The volume that VASP's r²SCAN+rVV10 gave after the learned potential's quench.", "known_error": "It was about 4% under the measured density in 32 chalcogenide glasses and films.", "g_per_cm3": 4.83}, "thermal_conductivity": {"method": "Calculated by the harmonic theory of Allen and Feldman, in r²SCAN+rVV10 without spin, by our plane-wave PAW DFT code. That relaxed the cell's atoms again at its volume, to 0.003 eV/Å, and found its force constants by perturbation theory, at 300 eV and Γ. They were interpolated to 4×4×4 wavevectors, with the long-ranged forces of the Born charges. A mode's diffusivity sums its couplings to the others by the heat flux, and we gave that sum's delta function a Gaussian's standard deviation of 0.37 meV, which is four spacings of the lower half of the modes. The modes have Bose–Einstein statistics, and the structure is frozen at every temperature. Anharmonicity, the long free paths of sound waves, any electrons' heat and a film's interfaces are left out.", "known_error": "It usually reads low, and it failed its check on changes. For about 35 chalcogenide glasses and films at room temperature, it gave a median of about 0.75 of the measured value, and 0.6 to 1.15 for eight in ten. Most bulk selenides read about 0.7, as did Ge₂Sb₂Te₅, the best-measured film, while one laboratory's films and two Te-rich glasses mostly read high. It followed the changes among bulk Ge–Ga–Se glasses, but among like tellurides it did worse than assuming none. Other temperatures are unchecked, and many such glasses soften or crystallise below 600 K.", "cautions": ["Some of these results are doubtful; see the notes after them."], "at_300_k_w_per_m_k": 0.16, "along_x_y_and_z_at_300_k_w_per_m_k": [0.156, 0.153, 0.17], "by_temperature_w_per_m_k": {"100 K": 0.143, "150 K": 0.153, "200 K": 0.157, "250 K": 0.159, "300 K": 0.16, "400 K": 0.161, "500 K": 0.162, "600 K": 0.162}, "notes_on_the_results": {"cautions": ["In this cell, some interpolated modes away from Γ are imaginary, and are left out."]}}, "dielectric_response": {"method": "Perturbation theory in r²SCAN+rVV10 by our DFT code, on one shifted k-point, with the ions' part from the harmonic modes at Γ. One soft mode can dominate that part in a cell.", "known_error": "These weren't checked against measurements, and defect levels in a quenched cell's gap can inflate them. In 99 chalcogenide cells the electronic constant was a median 6% above that of a method in VASP, and the static one 9%.", "electronic_dielectric_constant": 8.77, "static_dielectric_constant": 20.3, "mean_born_charges_e": {"Ge": 2.51, "Sb": 3.09, "Se": -1.72}}, "run_times": ["r²SCAN+rVV10 relaxation, perturbation theory with a field and Allen–Feldman sums in our DFT code (100 atoms): 1,147 s on 16 vCPUs (AMD EPYC)."]}